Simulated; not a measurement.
{"formula": "LiTlHfF6", "space_group": "P-31c", "property": "effective masses", "method": {"name": "r²SCAN without spin–orbit coupling or phonons, as the bare bands' conductivity masses, averaged over each edge's carriers at 300 K", "program": "The DFT code and BoltzTraP2 26.3.1", "known_error": "Without spin–orbit coupling, masses in compounds of Tl, Pb, Bi, Po or At can be far off, and in our tests on two lead chalcogenides were about four times the measured ones or more."}, "notes": ["A carrier's mass is the harmonic mean over directions.", "The distance to the next band is the least at one k-point, among the states within 0.1 eV of the edge.", "Spin–orbit coupling on its heavy atoms can change the masses markedly.", "The remaining notes are on the crystal's structure and ground state.", "The gap of a halide in r²SCAN is typically 25 to 35% too narrow, by our tests.", "With spin–orbit coupling a gap in r²SCAN is usually too narrow, so it needn't be nearer the real one than the gap without."], "values": {"electron_mass_mₑ": 0.99, "electron_masses_by_direction_mₑ": {"in the ab plane": 0.87, "along c": 1.4}, "electron_density_of_states_mass_mₑ": 2.1, "effective_density_of_conduction_states_at_300_K_per_cm3": 7.6e+19, "conduction_bottom_at": "M", "distance_to_the_next_conduction_band_eV": 0.15, "hole_mass_mₑ": 1.7, "hole_masses_by_direction_mₑ": {"in the ab plane": 3.0, "along c": 0.95}, "hole_density_of_states_mass_mₑ": 2.1, "effective_density_of_valence_states_at_300_K_per_cm3": 7.4e+19, "valence_top_at": "Γ", "distance_to_the_next_valence_band_eV": 0.33}, "structure": {"cell": {"a": 5.395, "c": 12.102}, "sites": [["Li", "2c", "1/3", "2/3", 0.25], ["Tl", "2b", 0, 0, 0], ["Hf", "2d", "2/3", "1/3", 0.25], ["F", "12i", 0.005, 0.3851, 0.6572]], "relaxed_in": "r²SCAN", "starting_structure": "a calculated one from the Alexandria database"}, "ground_state": {"method": "r²SCAN", "program": "dft", "energy_above_hull_meV_per_atom": 37, "magnetic_order": "none"}, "run_times": {"this_property": ["r²SCAN single point with band energies, 5 runs (18 atoms, 48 k-points): from 7 s (bands at 35 k-points) to 52 s (bands at 320 k-points) on 16 vCPUs, summing to 2.0 min.", "r²SCAN single point with band energies (18 atoms, 48 k-points, bands at 12 k-points): 12 s on 4 vCPUs (Intel Xeon).", "BoltzTraP2, band interpolation and Boltzmann transport (18 atoms, 4 bands, 410 irreducible k-points): 24 s on 4 vCPUs (AMD EPYC).", "Together these used 34 vCPU-minutes."]}}